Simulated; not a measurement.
{"step": "H in the O vacancy → the vacancy + H on a nearby anion, in a cell of charge +1", "site": "a vacancy of O", "place": "1.5 Å into the amorphous La₂O₃ from interface 2, amorphous La₂O₃ over amorphous SiO₂", "stack": "amorphous La₂O₃ on amorphous SiO₂", "model": "The clean cell has 195 atoms and is 11.0 × 11.0 Å in the plane. It repeats 13 Å of amorphous La₂O₃ and 13 Å of amorphous SiO₂, with no vacuum. The periodic stack has 13 Å of amorphous La₂O₃ and 13 Å of amorphous SiO₂, with two abrupt interfaces and no hydrogen. Both glasses were melted and quenched together, with walls to keep their cations from mixing, on the learned potential NEP89, and then annealed on the learned potential PET-MAD, while a restraint kept the layers from polarising along the normal. This one was chosen from 8 that r²SCAN relaxed, by their energies, gaps, built-in fields and odd coordinations. r²SCAN aged it by keeping whichever of 280 local disturbances lowered it, and relaxed its atoms and its period at a fixed area. It is one model of many possible local structures.", "method": "Plane-wave PAW DFT in our DFT code, with waves that fade out about a cutoff of 510 eV and end at 561, the one k-point (¼, ¼, ¼) and 0.01 eV of Gaussian smearing. A model of springs sketched routes for this step, with its possible partners and the sides from which they meet. A learned potential followed those, and proposed 3 routes. The meta-GGA r²SCAN took a single point at each one's top, and relaxed the ends of each, with all atoms free in a fixed lattice. It ran a climbing-image nudged elastic band of five inner images on 1 of them. The screened hybrid HSE06 then relaxed that route's ends and band again. The values in the double range-separated hybrid HISS are single points on HSE06's structures. A charge's periodic images are removed by this study's own solution of Komsa and Pasquarello's model for layered dielectrics. A band edge is the bulk's in the same functional, lined up by the potential in its layer. Every functional's start, top and end were solved with a search for lower electronic states. This is one step at one site of one model, and another mechanism can be lower. The energies have no vibrations, tunnelling or temperature.", "known_errors": "Against 10 measured activation energies of H₂'s reaction with dangling bonds and of the H's loss, with zero-point terms, HSE06 was 0.35 eV off on average (16% of their size). That missed our marks, but beat predicting no change between like cases. The others' mean misses were: HISS 0.36 eV (17%), r²SCAN 0.39 eV (18%). At the Si and Ge of a channel, its barriers counted from H₂ in the gas were on average 0.33 eV too low (21%), and its energies to free an H atom 0.48 eV too high (18%). Some of the measured barriers count from H₂ dissolved in the oxide, which could move that first error by 0.1 eV (6%) either way. Those are all in Si, SiGe, SiC or SiO₂, and no other material's, passivant's or step's energy was checked. In 162 cases drawn at random, a wider search from another seed found a top over 0.1 eV lower in r²SCAN for 11, by up to 1.05 eV (65% of its barrier). In 124 cases, VASP's r²SCAN barrier on the same structures differed by 0.01 eV on average (0.9%).", "notes": ["In r²SCAN an atom over 5 Å away moves by over 0.4 Å between the ends, so the energies may include a change in the stack itself.", "The two paths differ in whether La8–O178, La10–O195, La19–O168 and La35–O178 change, so some of the functionals' spread may come from that.", "In HSE06, HISS and r²SCAN the end is lower with more unpaired spins than the path had, and has that state's energy, without a relaxation of its own."], "conventions": "The reaction energy is the end's less the start's. Each is this route's own local minimum, with the reactants or the products side by side, and their lowest form can lie well under it. Atoms keep their numbers in the clean stack, but for added ones and the site's own H, which follow those, and z runs across the layers. Each near atom is given in one periodic image, so a bond may cross the cell's edge. An IAO charge is an atom's charge in our DFT code's intrinsic atomic orbitals. This thin cell's gap is wider than the bulk's, so it can hold a carrier on atoms that it would leave in a thick layer.", "bonds_in_HSE06": {"broken": ["La2–H196", "La9–H196", "La13–O41", "La14–O76"], "formed": ["La8–O81", "La13–O76", "La13–O176", "La13–H196", "O128–H196"]}, "barrier_eV": {"HSE06": 2.59, "HISS": 2.77, "r²SCAN": 2.66}, "reverse_barrier_eV": {"HSE06": 0.59, "HISS": 0.73, "r²SCAN": 0.63}, "reaction_energy_eV": {"HSE06": 2.01, "HISS": 2.04, "r²SCAN": 2.03}, "agreement_of_the_functionals": {"spread_of_the_barrier": "0.18 eV, or 7% of HSE06's barrier", "all_give_the_reaction_energy_one_sign": true}, "paths": {"HSE06": {"distance_along_it_angstrom": [0.0, 1.49, 2.95, 4.36, 5.75, 7.33, 9.47], "uncorrected_energy_eV": [0.0, 0.18, 0.14, 2.57, 2.4, 2.17, 2.03], "lengths_angstrom": {"La2–H196": [2.58, 2.64, 2.79, 2.53, 2.72, 3.2, 2.89], "La8–O81": [3.6, 3.63, 3.64, 3.32, 3.13, 3.12, 2.95], "La9–H196": [2.47, 2.47, 2.41, 3.29, 4.26, 5.68, 5.22], "La13–O41": [2.66, 2.86, 3.58, 3.56, 3.53, 3.41, 3.57], "La13–O76": [3.56, 3.23, 2.79, 2.68, 2.71, 2.56, 2.63], "La13–O176": [3.65, 3.36, 2.92, 2.95, 2.99, 2.94, 3.05], "La13–H196": [4.58, 4.74, 5.13, 4.09, 3.19, 2.66, 2.64], "La14–O76": [3.1, 3.23, 3.35, 3.4, 3.43, 3.43, 3.4], "La26–H196": [2.93, 2.95, 3.13, 2.5, 2.42, 3.24, 2.92], "La33–H196": [2.77, 2.79, 2.76, 2.41, 2.43, 2.55, 2.46], "O128–H196": [3.09, 2.97, 2.79, 1.2, 0.99, 0.97, 0.99]}}, "r²SCAN": {"distance_along_it_angstrom": [0.0, 0.86, 1.88, 2.68, 3.63, 4.5, 5.43], "uncorrected_energy_eV": [0.0, 0.42, 2.66, 2.49, 2.22, 2.13, 2.11], "lengths_angstrom": {"La2–H196": [2.59, 2.57, 2.77, 2.85, 2.88, 2.92, 2.92], "La8–O81": [3.54, 3.48, 3.37, 3.16, 3.07, 2.88, 2.75], "La8–O178": [2.52, 2.53, 2.56, 2.57, 2.58, 2.78, 3.18], "La9–H196": [2.47, 2.92, 3.67, 4.27, 5.01, 5.2, 5.21], "La10–O195": [3.17, 2.95, 2.9, 2.86, 2.85, 2.88, 2.85], "La13–O41": [2.72, 2.72, 2.74, 3.0, 3.29, 3.59, 3.75], "La13–O76": [3.51, 3.46, 3.41, 3.17, 2.83, 2.63, 2.59], "La13–O176": [3.59, 3.56, 3.56, 3.42, 3.24, 3.04, 2.97], "La13–H196": [4.61, 4.12, 3.45, 3.02, 2.59, 2.66, 2.7], "La14–O76": [3.08, 3.1, 3.11, 3.21, 3.27, 3.39, 3.49], "La19–O168": [3.16, 3.22, 3.21, 3.16, 3.13, 2.88, 2.71], "La26–H196": [2.96, 2.53, 2.31, 2.39, 2.8, 2.91, 2.91], "La33–H196": [2.76, 2.53, 2.34, 2.39, 2.45, 2.46, 2.47], "La35–O178": [3.88, 3.9, 3.89, 3.79, 3.73, 3.41, 2.91], "O128–H196": [3.1, 2.49, 1.24, 1.0, 0.98, 0.99, 0.99]}}}, "hydrogen's_vibrations_in_r²SCAN": {"moving_atoms_with_all_others_held": ["H196"], "harmonic_modes_per_cm": {"start": [573, 722, 946], "top": ["1227i", 842, 1457], "end": [763, 1180, 3130]}, "zero_point_energy_to_add_eV": {"barrier": {"H": 0.004, "D": 0.003}, "reverse_barrier": {"H": -0.172, "D": -0.122}, "reaction_energy": {"H": 0.176, "D": 0.124}}}, "rates": {"about": "Estimates as (kT/h) exp(−barrier/kT), with any zero-point term above, and with no entropy or tunnelling. They are for atoms that already lie as at that end, so the supply of a reactant isn't in them. A barrier under 0.15 eV has none, nor has a path with no top between its ends, or an end that is held or that lies over a dip. The isotope ratio is from the harmonic partition functions of the modes above. An error of 0.1 eV is a factor of 18 at 125 °C, and of 6 at 400 °C.", "forward at 125 °C": {"log10_per_second": {"HSE06": -19.9, "HISS": -22.2, "r²SCAN": -20.8}, "spread_in_decades": 2.3, "rate_over_that_with_D_for_every_moving_H": 1.2}, "forward at 400 °C": {"log10_per_second": {"HSE06": -6.3, "HISS": -7.6, "r²SCAN": -6.8}, "spread_in_decades": 1.3, "rate_over_that_with_D_for_every_moving_H": 1.3}, "reverse at 125 °C": {"log10_per_second": {"HSE06": 7.6, "HISS": 5.9, "r²SCAN": 7.1}, "spread_in_decades": 1.7, "rate_over_that_with_D_for_every_moving_H": 4.5}, "reverse at 400 °C": {"log10_per_second": {"HSE06": 10.0, "HISS": 9.0, "r²SCAN": 9.7}, "spread_in_decades": 1.0, "rate_over_that_with_D_for_every_moving_H": 2.5}}, "electrons_in_HSE06": {"gap of amorphous La₂O₃, eV": 4.72, "start": {"iao_charges": {"H196": -0.34, "La9": 1.28, "La2": 1.05, "La33": 1.06, "La26": 1.17, "O128": -0.7}, "localised orbitals over the valence edge of amorphous La₂O₃": [{"eV": 4.45, "spin": "both", "filling": 0.0, "largest_shares": {"La9": 0.22, "La21": 0.17, "H196": 0.15, "O83": 0.05}}]}, "top": {"iao_charges": {"H196": 0.11, "La9": 1.11, "La2": 0.97, "La33": 0.95, "La26": 1.15, "O128": -0.76}, "localised orbitals over the valence edge of amorphous La₂O₃": [{"eV": 2.66, "spin": "both", "filling": 1.0, "largest_shares": {"H196": 0.38, "O128": 0.14, "La9": 0.12}}, {"eV": 4.41, "spin": "both", "filling": 0.0, "largest_shares": {"La2": 0.17, "H196": 0.09, "La14": 0.08, "La23": 0.06}}]}, "end": {"iao_charges": {"H196": 0.34, "La9": 1.03, "La2": 0.92, "La33": 0.97, "La26": 1.13, "O128": -0.74}, "hirshfeld_spins": {"La2": 0.15, "La21": -0.12, "La26": 0.08, "La33": -0.04}, "localised orbitals over the valence edge of amorphous La₂O₃": [{"eV": 2.98, "spin": "up", "filling": 1.0, "largest_shares": {"La9": 0.22, "La2": 0.19, "La26": 0.09, "La33": 0.09}}, {"eV": 3.07, "spin": "down", "filling": 1.0, "largest_shares": {"La9": 0.25, "La33": 0.13, "La21": 0.11, "La14": 0.06}}, {"eV": 4.61, "spin": "down", "filling": 0.0, "largest_shares": {"La9": 0.13, "La2": 0.12, "La21": 0.08, "O71": 0.04}}]}}, "ends_in_HSE06": {"start": [{"atom": "H196", "bonds_angstrom": {"La9": 2.468, "La2": 2.584, "La33": 2.766}, "bond_angles_degrees": [97.3, 117.6, 140.7]}, {"atom": "La9", "bonds_angstrom": {"O160": 2.277, "O52": 2.361, "O51": 2.405, "H196": 2.468, "O83": 2.586, "O182": 2.681}}, {"atom": "La2", "bonds_angstrom": {"O41": 2.18, "O139": 2.379, "O71": 2.38, "O39": 2.398, "H196": 2.584}}, {"atom": "La33", "bonds_angstrom": {"O73": 2.268, "O128": 2.38, "O75": 2.389, "O81": 2.419, "O58": 2.697, "H196": 2.766, "O41": 2.942}}, {"atom": "La26", "bonds_angstrom": {"O128": 2.259, "O176": 2.355, "O39": 2.411, "O154": 2.46, "O52": 2.593, "O189": 2.832, "O40": 2.978}}, {"atom": "O128", "bonds_angstrom": {"La26": 2.259, "La33": 2.38, "La13": 2.538, "La22": 2.571}, "bond_angles_degrees": [99.3, 101.3, 104.0, 114.9, 115.8, 120.3]}], "end": [{"atom": "H196", "bonds_angstrom": {"O128": 0.986, "La33": 2.46, "La13": 2.643}, "bond_angles_degrees": [87.1, 88.2, 160.3]}, {"atom": "La9", "bonds_angstrom": {"O160": 2.3, "O52": 2.381, "O51": 2.438, "O83": 2.562, "O182": 2.764}}, {"atom": "La2", "bonds_angstrom": {"O41": 2.172, "O39": 2.357, "O139": 2.388, "O71": 2.397}, "bond_angles_degrees": [80.0, 93.1, 104.0, 106.9, 109.0, 157.6]}, {"atom": "La33", "bonds_angstrom": {"O73": 2.276, "O75": 2.359, "O81": 2.393, "H196": 2.46, "O58": 2.657}}, {"atom": "La26", "bonds_angstrom": {"O176": 2.364, "O154": 2.394, "O39": 2.397, "O128": 2.436, "O52": 2.49, "O189": 2.827, "O40": 2.911}}, {"atom": "O128", "bonds_angstrom": {"H196": 0.986, "La26": 2.436, "La22": 2.744}, "bond_angles_degrees": [110.1, 111.2, 135.9]}]}, "near_atoms_in_HSE06_angstrom": {"start": {"H196": [-0.7, 0.23, -0.57], "O128": [1.87, -0.91, 0.71], "La33": [-0.29, -1.61, 1.45], "La26": [2.12, 0.01, -1.33], "La2": [-0.19, 2.36, 0.81], "O39": [2.06, 1.97, 0.08], "O52": [0.22, -0.29, -3.07], "La9": [-1.97, 0.51, -2.67], "O170": [0.74, -3.23, -1.43], "O81": [-2.5, -0.77, 1.96], "O139": [-2.55, 2.67, 0.83], "O73": [-0.33, -1.59, 3.72], "La14": [-3.93, 0.77, 1.26], "O41": [0.32, 1.07, 2.5], "O189": [3.3, -2.56, -1.24], "La13": [2.95, 0.9, 2.12], "O75": [-1.3, -3.5, 0.41], "Si122": [2.15, -3.16, -2.19], "O51": [-3.94, 0.39, -1.3], "O160": [-2.17, 2.73, -2.18], "O154": [2.53, 1.93, -2.83], "O58": [1.21, -3.72, 2.22], "Si92": [0.82, -1.31, -4.15], "O40": [2.07, -2.08, -3.45], "O176": [4.45, 0.3, -1.16], "O132": [3.36, -1.34, 2.96], "La22": [3.38, -2.93, 1.22], "O76": [5.2, 3.12, 0.48], "La8": [5.48, -1.48, 3.77]}, "top, those over 0.1 Å from the start": {"H196": [0.0, 0.0, 0.0], "O128": [1.02, -0.19, 0.61], "La33": [-0.51, -1.9, 1.4], "La26": [2.01, 0.25, -1.46], "La2": [0.07, 2.25, 1.17], "O39": [2.09, 2.24, -0.04], "O52": [0.2, -0.1, -3.12], "La9": [-2.01, 0.54, -2.55], "O170": [0.56, -3.11, -1.35], "O81": [-2.73, -1.34, 1.89], "O139": [-2.37, 2.64, 0.84], "O73": [-0.2, -1.24, 3.53], "La14": [-3.56, 0.61, 1.27], "O41": [0.55, 1.9, 3.29], "O189": [3.08, -2.38, -1.13], "La13": [3.59, 0.99, 1.69], "O75": [-1.45, -3.84, 0.42], "Si122": [1.98, -3.02, -2.1], "O51": [-4.04, 0.61, -1.21], "O160": [-2.32, 2.79, -2.36], "O154": [2.49, 2.05, -2.9], "O58": [1.12, -3.68, 2.12], "Si92": [0.74, -1.19, -4.16], "O40": [1.94, -1.99, -3.41], "O176": [4.34, 0.34, -1.09], "O132": [3.36, -1.27, 2.68], "La22": [3.38, -3.2, 1.22], "O76": [5.04, 2.9, 0.5], "La8": [5.51, -1.61, 3.71]}, "end, those over 0.1 Å from the start": {"H196": [1.25, -0.15, 1.38], "O128": [1.72, -0.81, 0.81], "La33": [-0.57, -1.8, 1.58], "La26": [1.98, 0.08, -1.44], "O39": [2.01, 2.01, -0.01], "O52": [0.18, -0.17, -3.13], "O170": [0.65, -3.25, -1.34], "O81": [-2.79, -1.14, 2.17], "O73": [-0.4, -1.69, 3.85], "La14": [-3.61, 0.67, 1.2], "O41": [0.07, 0.74, 2.33], "O189": [3.17, -2.47, -1.2], "La13": [3.58, 1.05, 1.75], "O75": [-1.43, -3.72, 0.53], "Si122": [2.04, -3.13, -2.14], "O51": [-4.08, 0.52, -1.27], "O160": [-2.31, 2.75, -2.25], "Si92": [0.73, -1.26, -4.17], "O40": [1.94, -2.06, -3.41], "O176": [4.31, 0.31, -1.11], "O132": [3.53, -1.24, 2.86], "O76": [4.94, 2.94, 0.54], "La8": [5.68, -1.48, 3.66]}}, "other_routes_in_r²SCAN": ["Its end relaxed to the start's bonds, or most of the way."], "run_times": ["r²SCAN relaxation in our DFT code (195 atoms): 94 s on 16 vCPUs (AMD EPYC).", "r²SCAN single point with a search for lower states in our DFT code, 5 runs (195 atoms): 114 to 683 s each on 16 vCPUs (AMD EPYC, Intel Xeon).", "sketches of the reaction's routes from a model of springs: 3 s on 2 vCPUs (AMD EPYC).", "searches for saddles and their ends with a learned potential, and not DFT (195 atoms): 16 s on one shared H100.", "r²SCAN single point in our DFT code, 3 runs (195 atoms): 39 to 87 s each on 16 vCPUs (AMD EPYC, Intel Xeon).", "r²SCAN relaxation of a reaction's end in our DFT code, 6 runs (195 atoms): 154 to 419 s each on 16 vCPUs (AMD EPYC, Intel Xeon).", "r²SCAN elastic band in our DFT code (195 atoms): 748 s on 16 vCPUs (AMD EPYC).", "HSE06 relaxation in our DFT code (195 atoms): 438 s on 16 vCPUs (AMD EPYC).", "HSE06 single point with a search for lower states in our DFT code (195 atoms): 28 s on one H200.", "HSE06 relaxation of a reaction's end in our DFT code, 2 runs (195 atoms): 562 to 899 s each on 16 vCPUs (AMD EPYC 9755).", "HSE06 elastic band in our DFT code (195 atoms): 3,653 s on 32 vCPUs (AMD EPYC).", "HSE06 single point with a search for lower states in our DFT code, 4 runs (195 atoms): 557 to 1,139 s each on 32 vCPUs (AMD EPYC, Intel Xeon).", "HISS single point with a search for lower states in our DFT code, 4 runs (195 atoms): 702 to 1,387 s each on 32 vCPUs (AMD EPYC, Intel Xeon).", "HISS single point with a search for lower states in our DFT code (195 atoms): 43 s on one H200.", "r²SCAN displacements of hydrogen in our DFT code, 3 runs (195 atoms): 157 to 211 s each on 16 vCPUs (AMD EPYC)."]}